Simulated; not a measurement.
{"formula": "Ag2NiCr2S6", "space_group": "C2/m", "property": "surface energy and band edges", "of": {"face": "(1 1 0)", "terminations": ["Ag, with S at 0.65 Å beneath it as cut", "S, with CrS at 0.20 Å beneath it as cut"]}, "method": {"name": "r²SCAN on a slab, with HSE06 for the band edges that are marked so", "program": "dft"}, "notes": ["The cut breaks 4.8 Cr–S (2.38 to 2.41 Å), 4.8 Ni–S (2.27 to 2.30 Å) and 2.4 Ag–S (2.37 Å) bonds per nm², for the two new faces together.", "The slab's two sides differ, so its energy and stress are their means, and any pair of numbers is in the order of the terminations.", "The slab is bare and stoichiometric. A learned potential (PET-OMat) chose its cut and starting positions, from which r²SCAN relaxed it, with its middle held.", "The remaining notes are on the crystal's structure and ground state.", "r²SCAN can choose the wrong magnetic order, or give one to a crystal that really has none."], "caution": "Some of these results are doubtful; see the notes after them.", "structure": {"cell": {"a": 5.995, "b": 10.191, "c": 7.076, "beta": 95.77}, "sites": [["Ag", "4g", 0, 0.1499, 0], ["Ni", "2c", 0, 0, 0.5], ["Cr", "4h", 0, 0.3432, 0.5], ["S", "4i", 0.3356, 0, 0.6894], ["S", "8j", 0.1386, 0.1619, 0.3258]], "relaxed_in": "r²SCAN", "starting_structure": "a calculated one from the Alexandria database", "slab": {"atoms": 88, "thickness_A": 20.6, "surface_cell": {"a": 8.99, "b": 9.45, "gamma": 100.3}}}, "values": {"mean_surface_energy_J_per_m2": null, "ionisation_energy_eV": null, "electron_affinity_eV": null}, "ground_state": {"method": "r²SCAN", "program": "dft", "energy_above_hull_meV_per_atom": 65, "magnetic_order": "antiferromagnetic"}, "notes_on_the_results": {"notes": ["The slab, or the cell that it's set against, may not have kept the crystal's state of spins and orbitals. So its figures are unreliable, and none is given as a value.", "The remaining notes are on the crystal's structure and ground state.", "Without a U, the gap in r²SCAN of a compound with moments on an open d shell can be several times too narrow."], "on_the_method": {"known_error": "None applies, since it gives no value."}}, "run_times": {"this_property": ["The learned potential PET-OMat, first guess at the structure, which DFT may not use (22 atoms): 9 s on 4 vCPUs (AMD EPYC).", "The learned potential PET-OMat, screening and relaxations of candidate slabs, 4 runs: from 71 s (at most 96 atoms, 1 face) to 8.7 min (at most 96 atoms, 12 faces) on 16 vCPUs (AMD EPYC), summing to 17 min.", "r²SCAN relaxation in a fixed cell, 8 runs (spin-polarised, cell with vacuum): from 4.4 min (88 atoms, 6 k-points, 7 steps) to 16 min (66 atoms, 9 k-points, 21 steps) on 16 vCPUs (Intel Xeon), summing to 74 min.", "r²SCAN single point, 17 runs (spin-polarised): from 27 s (22 atoms, 72 k-points) to 31 min (88 atoms, 42 k-points, cell with vacuum) on 16 vCPUs (Intel Xeon), summing to 99 min.", "r²SCAN single point with band energies, 4 runs (spin-polarised): from 15 s (22 atoms, 45 k-points, bands at 1 k-point) to 14 min (88 atoms, 12 k-points, bands at 17 k-points, cell with vacuum) on 16 vCPUs (Intel Xeon), summing to 40 min.", "r²SCAN single point with band energies (22 atoms, 24 k-points, bands at 1 k-point, spin-polarised): 45 s on 4 vCPUs (Intel Xeon).", "HSE06 single point with band energies (22 atoms, 24 k-points, bands at 3 k-points, spin-polarised): 1.7 min on 16 vCPUs (Intel Xeon).", "HSE06 single point (88 atoms, 4 k-points, spin-polarised, cell with vacuum): 15 min on 32 vCPUs (Intel Xeon).", "HSE06 single point, 2 runs (66 atoms, 4 k-points, spin-polarised, cell with vacuum): 13 to 15 min each on 16 vCPUs (Intel Xeon).", "Together these used 77 vCPU-hours.", "These runs were for 4 cuts of its faces together."]}}